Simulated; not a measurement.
{"formula": "YPSe3S", "space_group": "P-1", "property": "Bader charges", "method": {"name": "r²SCAN+rVV10, with Bader's analysis of the density", "program": "our DFT code", "known_error": "In our tests on over 100 crystals, our DFT code's and VASP's mean charges of an element differed by 0.01 e in the median, and by about 0.3 e at most, in perchlorates, where our DFT code's match a calculation with all the electrons."}, "notes": ["Sites are numbered by element in the order of the structure's list, and are given only where an element's atoms differ by 0.05 e or more.", "A Bader charge is not an oxidation state: in a salt it's usually smaller, and in an alloy it also counts how the atoms share the space.", "Our own script averages the atoms' charges, and gives any maximum of the density on a bond between two like atoms of a non-metal or metalloid to those atoms.", "The remaining notes are on the crystal's structure and ground state.", "The gap in r²SCAN+rVV10 is typically 20 to 30% too narrow, by our tests."], "structure": {"cell": {"a": 6.57, "b": 6.746, "c": 7.033, "alpha": 87.66, "beta": 87.79, "gamma": 84.62}, "sites": [["Y", "2i", 0.2059, 0.2075, 0.0619], ["P", "2i", 0.2987, 0.7579, 0.7956], ["Se", "2i", 0.104, 0.5129, 0.7518], ["Se", "2i", 0.3791, 0.7676, 0.1005], ["Se", "2i", 0.4315, 0.2573, 0.3902], ["S", "2i", 0.0945, 0.0055, 0.7461]], "relaxed_in": "r²SCAN+rVV10", "starting_structure": "a calculated one from the Open Quantum Materials Database"}, "values": {"mean_charges_e": {"Y": 1.98, "P": 0.73, "Se": -0.6, "S": -0.91}, "charges_of_unlike_sites_e": {"Se1": -0.65, "Se2": -0.65, "Se3": -0.5}, "mean_basin_volumes_Å3": {"Y": 15.2, "P": 13.5, "Se": 32.5, "S": 28.5}}, "ground_state": {"method": "r²SCAN+rVV10", "program": "our DFT code", "energy_above_hull_meV_per_atom": 1, "magnetic_order": "none"}, "run_times": {"this_property": ["Our DFT code, r²SCAN+rVV10 single point with Bader charges (12 atoms, 144 k-points): 15 s on 16 vCPUs (AMD EPYC)."]}}